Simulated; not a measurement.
{"formula": "Cr2N", "space_group": "Pbcn", "property": "magnetocrystalline anisotropy and orbital moments", "method": {"name": "r²SCAN with spin–orbit coupling, in the projected form, by second variation, summed by tetrahedra, without the spins' canting", "program": "dft", "known_error": "On 20 ferromagnetic metals in our tests, given their measured structures and orders, it had the measured easy direction for 16 and the anisotropy constant within a factor of two for 10, but another order can reverse its sign. r²SCAN has no unique form for spins that can tilt. On 60 random magnets with small cells, in the DFT code but with smearing, older PAW data and coarser k-meshes, the spin–orbit part in its multicollinear form, which we trust less, differed from the projected form's by a median of 21%, and had the other sign for 6."}, "notes": ["The anisotropy is for 0 K, and includes the dipolar energy. We haven't tested the orbital moments against measurements.", "The remaining notes are on the crystal's structure and ground state.", "r²SCAN can give a metal moments that are too large, or that the real one lacks, and can choose the wrong order.", "r²SCAN puts the magnetic metals Cr, Fe and Co too low in energy beside many of their compounds, so this crystal's energy above the hull may be too high."], "caution": "The crystal's structure or ground state is in some doubt; see the notes after the results.", "structure": {"cell": {"a": 4.529, "b": 5.608, "c": 4.928}, "sites": [["Cr", "8d", 0.2396, 0.1234, 0.0763], ["N", "4c", 0, 0.3738, 0.25]], "relaxed_in": "r²SCAN", "starting_structure": "a calculated one from the Alexandria database"}, "values": {"anisotropy_constant_MJ_per_m3": 0.11, "anisotropy_energy_meV_per_magnetic_atom": 0.01, "easy_axis": "b", "hard_axis": "c", "direction_is_clear_of_the_k_point_error": true, "orbital_moments_μB": {"spins along b": {"Cr": -0.011}, "spins along a": {"Cr": -0.009}}}, "ground_state": {"method": "r²SCAN", "program": "dft", "energy_above_hull_meV_per_atom": 127, "magnetic_order": "antiferromagnetic"}, "notes_on_the_results": {"notes": ["In the calculated order, spins are opposed in all of the Cr–Cr pairs at 2.68 Å and in 2/3 at 2.77 Å. The real crystal's pattern can be another.", "Spin–orbit coupling is added to the collinear state by second variation. In r²SCAN the spin moments within atomic spheres are Cr ±2.09, N ±0.11 μB.", "The easiest direction is b. Spins along a cost 0.0104 meV per magnetic atom more, and along c, the hardest, 0.0458. The barrier between the first two is K = 0.106 MJ/m³, to within about 0.013 from the k-points and how they are summed.", "In meV per magnetic atom, the energy along a less that along b is made of −0.0117 from spin–orbit coupling in second variation with smearing, −0.0002 from removing the smearing and +0.0222 from the dipolar fields between the atoms (without a sample's shape). Half the change in each element's spin–orbit energy is Cr −0.0121, N −0.0001. That splits what two elements cause together equally between them, and would add up to the first part if second order were exact.", "Orbital moments are means over a site's atoms, projected on orthogonalised (Löwdin) atomic orbitals, in second variation, and positive where parallel to the atom's spin.", "The dipolar part is summed over the spin density of the run without spin–orbit coupling. It leaves out each atom's field on itself, taking an atom to be all the points that lie nearest to it. With touching spheres as the atoms, it would be +0.0216 meV per magnetic atom, in place of +0.0222.", "In its projected form, r²SCAN sees the spin density only along the direction that is being tested, so a tilt of the spins away from that direction has no exchange field. Symmetry lets the spins cant when they lie along some of these directions. The projected form leaves out the energy of that canting, which can exceed the whole anisotropy, and reverse its sign.", "The finest k-mesh has 3,200 points. The directions' energies are summed on it by tetrahedra, which have no smearing but converge more slowly with the k-mesh. The density, the spin and orbital moments and the elements' shares have a Gaussian smearing of 0.1 eV. The PAW data and the cutoff, of 561 eV, are the defaults of the DFT code.", "The remaining notes are on the crystal's structure and ground state.", "The ground state's bands, in r²SCAN, touch or overlap only slightly, and that functional can close a real gap."]}, "run_times": {"this_property": ["r²SCAN single point (12 atoms, 400 k-points, spin-polarised): 70 s on 4 vCPUs (Intel Xeon).", "NumPy and SciPy, dipolar sum over the spin density: 6 s on 4 vCPUs (Intel Xeon).", "r²SCAN single point with force-theorem magnetic anisotropy, continued from the converged state (12 atoms, 400 k-points, 3,200-point k-mesh for the non-self-consistent bands, spin-polarised): 10 min on 4 vCPUs (Intel Xeon).", "Together these used 46 vCPU-minutes."]}}